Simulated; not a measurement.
{"formula": "KMn5Se8", "space_group": "C2/m", "property": "plasma frequency and Fermi velocity", "method": {"name": "r²SCAN", "program": "The DFT code and BoltzTraP2 26.3.1", "known_error": "In our tests on 28 metals, its plasma frequencies missed the measured ones by 13% in the median and were mostly too high, most of all in the magnets Fe and FeSn, at 1.7 and 2.6 times the measured."}, "notes": ["BoltzTraP2 interpolated the bands from 4222 irreducible k-points. The sums over the Fermi surface are at 300 K, without spin–orbit coupling. The plasma frequency is Drude's, unscreened. All electrons are taken to have one mean free path λ, which isn't calculated. Correlations that make electrons heavier are left out.", "These are the figures of the magnetic order that is given, and can change much with that order.", "The remaining notes are on the crystal's structure and ground state.", "Without a U, r²SCAN can turn an insulating sulfide or selenide with moments into a metal, as r²SCAN did GaV₄S₈ in our tests, though most such metals had no gap in HSE06 either.", "r²SCAN can give a metal moments that are too large, or that the real one lacks, and can choose the wrong order.", "r²SCAN's large moments on Mn made several metals' volumes over 5% too large in our tests."], "structure": {"cell": {"a": 19.059, "b": 3.755, "c": 9.045, "beta": 104.51}, "sites": [["K", "2a", 0, 0, 0], ["Mn", "2d", 0, 0.5, 0.5], ["Mn", "4i", 0.1567, 0, 0.4721], ["Mn", "4i", 0.205, 0, 0.8403], ["Se", "4i", 0.0731, 0, 0.6573], ["Se", "4i", 0.2631, 0, 0.3443], ["Se", "4i", 0.3336, 0, 0.0075], ["Se", "4i", 0.4183, 0, 0.6813]], "relaxed_in": "r²SCAN", "starting_structure": "a calculated one from the Alexandria database"}, "values": {"plasma_frequency_eV": 1.63, "rms_fermi_velocity_1e5_m_per_s": 2.28, "resistivity_times_mean_free_path_1e-16_ohm_m2": 47.6, "lowest_plasma_frequency_eV": 1.3, "highest_plasma_frequency_eV": 1.98, "resistivity_times_mean_free_path_along_best_axis_1e-16_ohm_m2": 37.4, "resistivity_times_mean_free_path_along_worst_axis_1e-16_ohm_m2": 64.9, "spin_polarisation_of_current_percent": 100}, "ground_state": {"method": "r²SCAN", "program": "dft", "energy_above_hull_meV_per_atom": 16, "magnetic_order": "ferromagnetic"}, "notes_on_the_results": {"notes": ["The plasma frequency is 1.98 eV along b, 1.54 at 14° from the normal to the bc plane and 1.30 at 14° from c, with a root mean square of 1.63.", "The resistivity times λ is 37.4 × 10⁻¹⁶ Ω m² along b, 48.0 at 7° from the normal to the bc plane and 64.9 at 7° from c, with a harmonic mean of 47.6.", "The mean plasma frequency is 1.63 eV for the majority spin and 0.00 eV for the minority spin, which add in squares. In these sums the two spins have 0.44 and 0.00 states per eV and atom. With one relaxation time, the current's spin polarisation is 100%, in favour of the majority spin."]}, "run_times": {"this_property": ["r²SCAN single point with band energies, 22 runs (14 atoms, 360 k-points, spin-polarised): from 28 s (bands at 69 k-points) to 2.4 min (bands at 320 k-points) on 16 vCPUs, summing to 32 min.", "BoltzTraP2, band interpolation and Boltzmann transport, 4 runs (14 atoms, 9 bands): from 4 s (69 irreducible k-points) to 10 s (1,530 irreducible k-points) on 4 vCPUs, summing to 23 s.", "BoltzTraP2, band interpolation and Boltzmann transport (14 atoms, 9 bands, 4,222 irreducible k-points): 53 s on 32 vCPUs (AMD EPYC).", "Together these used 9.1 vCPU-hours."]}}